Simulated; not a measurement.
{"formula": "BiO(IO3)", "space_group": "Pca2_1", "property": "piezoelectric response", "method": {"name": "r²SCAN+rVV10, from the Berry phases and stresses of strained cells, the Born charges and the vibrations at Γ, at 0 K, with the response to a field in r²SCAN", "program": "dft", "known_error": "In our tests of r²SCAN on three crystals like wurtzite, d₃₃ was 2 to 20% from the measured one, and a soft crystal's coefficients, or those whose electrons' and atoms' parts largely cancel, can be much further off."}, "notes": ["The coefficients are the independent ones of one domain, in Voigt's notation, with x along a and y in the plane of a and b. e is for a held strain, and d for a free crystal. Both change sign in the inverted crystal.", "The values leave out spin–orbit coupling.", "The remaining notes are on the crystal's structure and ground state.", "Without spin–orbit coupling, a wide gap in r²SCAN+rVV10 of an oxide of Bi is typically within about 10% of the measured edge of absorption.", "With spin–orbit coupling a gap in r²SCAN+rVV10 is usually too narrow, so it needn't be nearer the real one than the gap without."], "caution": "Some of these results are doubtful; see the notes after them.", "structure": {"cell": {"a": 5.621, "b": 11.016, "c": 5.702}, "sites": [["Bi", "4a", 0.016, 0.1102, 0], ["I", "4a", 0.0021, 0.368, 0.4776], ["O", "4a", 0.1177, 0.2189, 0.3859], ["O", "4a", 0.1531, 0.7017, 0.227], ["O", "4a", 0.2398, 0.001, 0.7359], ["O", "4a", 0.2418, 0.4315, 0.1342]], "relaxed_in": "r²SCAN+rVV10", "starting_structure": "a measured one from the Crystallography Open Database"}, "values": {"largest_longitudinal_e_C_per_m2": 2.65, "largest_longitudinal_d_pC_per_N": 21.3, "largest_shear_d_pC_per_N": 33.2, "size_of_hydrostatic_d_pC_per_N": 23.3, "largest_longitudinal_g_mV_m_per_N": 60.2, "largest_thickness_coupling_k2_percent": 14.1, "largest_shear_thickness_coupling_k2_percent": 13.7, "largest_clamped_film_e31f_C_per_m2": 0.85, "largest_harvesting_figure_GPa": 3.3, "e_C_per_m2": {"e15": 1.17, "e24": 0.06, "e31": 1.48, "e32": 0.86, "e33": 2.65}, "d_pC_per_N": {"d15": 33.2, "d24": 1.5, "d31": 6.6, "d32": -2.5, "d33": 19.1}, "elastic_constants_GPa": {"C11": 119, "C12": 47.2, "C13": 42.6, "C22": 101, "C23": 41.8, "C33": 129, "C44": 43.6, "C55": 35.2, "C66": 38.7}}, "ground_state": {"method": "r²SCAN+rVV10", "program": "dft", "energy_above_hull_meV_per_atom": 0, "magnetic_order": "none"}, "notes_on_the_results": {"notes": ["The longitudinal e is largest in size along c, at +2.65 C/m². Of that, −0.10 comes from the electrons with the atoms held, and +2.75 from the atoms' shifts.", "A plate's most nearly longitudinal thickness vibration has a coupling k² of up to 14.1%, with the plate's normal along (x, y, z) = (0.50, 0.00, 0.86). Along it, the static permittivity with the cell held is 36.6, and the stiffness against stretching is 122 GPa. A shear thickness vibration's k² is up to 13.7%, with the normal along a. Its motion is along (x, y, z) = (0.00, 0.00, 1.00), with an e of 1.17 C/m² in size and a stiffness at zero field of 35.2 GPa. The static permittivity along that normal is 27.8.", "In a film that its substrate holds in the plane, the transverse coefficient e₃₁,f, which is the charge on its faces for a stretch in the plane, is up to 0.85 C/m² in size, with the film's normal along (x, y, z) = (0.00, 0.82, 0.57). With that normal, e₃₁,f is +0.84 C/m² for a stretch along (x, y, z) = (0.00, −0.57, 0.82), against +0.57 for one across that. Of the +0.84, +0.06 comes from the electrons with the atoms held, and +0.78 from the atoms' shifts. The harvesting figure e₃₁,f²/ε is up to 3.3 GPa, with the normal along (x, y, z) = (0.18, 0.86, 0.47), where e₃₁,f is 0.83 C/m² in size and the film's relative permittivity is 23.7.", "In size, the largest longitudinal d is 21.3 pC/N, along (x, y, z) = (0.60, 0.00, 0.80). The largest voltage coefficient g of a plate with electrodes on its faces, which is d over the free crystal's permittivity, both along its normal, is 60.2 mV m/N, along (x, y, z) = (0.73, 0.00, 0.69). The largest shear coefficient of any cut is 33.2 pC/N in size, with the field along a, and the shear in a plane that contains the field. The hydrostatic coefficient, which is the polarisation that an equal pressure on all sides gives, is 23.3 pC/N in size. For a field along the polar axis, in whichever sense gives the larger result, the least of the three principal strain coefficients is −2.5 pC/N.", "Without the outer atoms of its molecular groups or complex anions, the crystal is within 0.2 Å of having an inversion centre. So the effect rests on the orientation that those have here."]}, "run_times": {"this_property": ["r²SCAN+rVV10 finite-difference Γ-point phonons with their ground state (24 atoms, 24 k-points): 3.6 min on 16 vCPUs (Intel Xeon).", "r²SCAN DFPT permittivity and Born charges with their ground state (24 atoms, 24 k-points, further k-points of its own for the field's response): 59 s on 16 vCPUs (Intel Xeon).", "r²SCAN+rVV10 single point with Berry-phase polarisation, 7 runs (24 atoms, 75 k-points): 8 to 30 s each on 16 vCPUs, summing to 2.5 min.", "Together these used 1.9 vCPU-hours."]}}